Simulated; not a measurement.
{"series": "β-Hydride elimination from OMe in Al(OMe)Z2, in the gas", "what_changes": "the ligand Z, which stays", "about": "These values are gathered from the members' own records, and the series may have further members that aren't given here. A pair of members is compared in the methods that have both. The methods disagree on it if two put it in opposite orders, each by more than any stated margin, and it's otherwise too close to tell if one is within that margin. Signs are counted likewise. A percentage is null where the mean size is within the margin. Agreement between methods doesn't show that they're right.", "quantities": [{"quantity": "the reaction's enthalpy at 298 K, in kJ/mol", "methods_and_checks": ["Single points, in Gaussian bases, on PBE0-D3(BJ) structures, with shared vibrational and spin–orbit terms. CCSD(T) is in a triple-zeta basis, with MP2's correction to quadruple zeta. A member may never have been made. The check that follows covers only the members that are marked as within it. On 16 measured enthalpies of reductive elimination (of H2, CH4, SiH4 or a halogen, mostly from groups 13 and 14), ωB97M-V is off by a mean of 11 kJ/mol (3.7%), and passes the marks that were set beforehand."], "members": [{"member": "AlH2(OMe) (Z = H)", "ωB97M-V": 223.3, "PBE0-D3(BJ)": 229.4, "r²SCAN-D4": 231.8, "ωB97M(2)": 220.6, "CCSD(T)": 221.8}, {"member": "AlMe2(OMe) (Z = Me)", "ωB97M-V": 226.0, "PBE0-D3(BJ)": 231.9, "r²SCAN-D4": 234.1, "ωB97M(2)": 223.1, "CCSD(T)": 224.9}, {"member": "AlCl2(OMe) (Z = Cl)", "ωB97M-V": 211.6, "PBE0-D3(BJ)": 218.0, "r²SCAN-D4": 220.8, "ωB97M(2)": 209.4, "CCSD(T)": 212.1}, {"member": "Al(OMe)3 (Z = OMe, methoxo)", "ωB97M-V": 207.8, "PBE0-D3(BJ)": 214.5, "r²SCAN-D4": 216.5, "ωB97M(2)": 204.5, "CCSD(T)": 208.5}], "agreement": {"margin": 4.0, "all methods": {"on_each_member's_sign": {"agree": 4, "disagree": 0}, "on_each_pair's_order": {"agree": 4, "disagree": 0, "too_close_to_tell": 2}}, "PBE0-D3(BJ) against ωB97M-V": {"on_each_member's_sign": {"agree": 4, "disagree": 0}, "on_each_pair's_order": {"agree": 4, "disagree": 0, "too_close_to_tell": 2}, "mean_difference": 6.27, "mean_absolute_difference_as_percent_of_the_mean_size": 2.9, "mean_absolute_difference_in_changes_between_members_as_percent_of_their_mean_size": 4.1}, "r²SCAN-D4 against ωB97M-V": {"on_each_member's_sign": {"agree": 4, "disagree": 0}, "on_each_pair's_order": {"agree": 4, "disagree": 0, "too_close_to_tell": 2}, "mean_difference": 8.62, "mean_absolute_difference_as_percent_of_the_mean_size": 4.0, "mean_absolute_difference_in_changes_between_members_as_percent_of_their_mean_size": 5.3}, "ωB97M(2) against ωB97M-V": {"on_each_member's_sign": {"agree": 4, "disagree": 0}, "on_each_pair's_order": {"agree": 4, "disagree": 0, "too_close_to_tell": 2}, "mean_difference": -2.78, "mean_absolute_difference_as_percent_of_the_mean_size": 1.3, "mean_absolute_difference_in_changes_between_members_as_percent_of_their_mean_size": 5.3}, "CCSD(T) against ωB97M-V": {"on_each_member's_sign": {"agree": 4, "disagree": 0}, "on_each_pair's_order": {"agree": 4, "disagree": 0, "too_close_to_tell": 2}, "mean_difference": -0.35, "mean_absolute_difference_as_percent_of_the_mean_size": 0.4, "mean_absolute_difference_in_changes_between_members_as_percent_of_their_mean_size": 12.4}}}, {"quantity": "the saddle point's enthalpy over the separate reactants at 298 K, in kJ/mol", "methods_and_checks": ["Single points, in Gaussian bases, on PBE0-D3(BJ) structures, with shared vibrational and spin–orbit terms. CCSD(T) is in a triple-zeta basis, with MP2's correction to quadruple zeta. A member may never have been made. The check that follows covers only the members that are marked as within it. A check on 9 measured activation energies (of β-hydride elimination from alkyls of B, Al and Ga, and of the decay of SiH4, Si2H6 and GeH4) missed its marks, as only 5 gave a saddle in PBE0. With ωB97M-V added for such saddles, 9 of the same cases give one, and ωB97M-V is off by a mean of 10 kJ/mol (6.3%), and most on Si2H6, whose saddle lies under its products. Its changes between like molecules are 83% off, and too few are clear for a verdict."], "members": [{"member": "AlH2(OMe) (Z = H)", "note": "In enthalpy the saddle lies below the separate products, so parting those takes more than this barrier.", "ωB97M-V": 183.4, "PBE0-D3(BJ)": 182.9, "r²SCAN-D4": 176.7, "ωB97M(2)": 184.6, "CCSD(T)": 186.3}, {"member": "AlMe2(OMe) (Z = Me)", "note": "In enthalpy the saddle lies below the separate products, so parting those takes more than this barrier.", "ωB97M-V": 189.1, "PBE0-D3(BJ)": 190.0, "r²SCAN-D4": 183.3, "ωB97M(2)": 189.4, "CCSD(T)": 191.3}, {"member": "AlCl2(OMe) (Z = Cl)", "note": "In enthalpy the saddle lies below the separate products, so parting those takes more than this barrier.", "ωB97M-V": 180.5, "PBE0-D3(BJ)": 179.8, "r²SCAN-D4": 173.8, "ωB97M(2)": 182.2, "CCSD(T)": 185.1}, {"member": "Al(OMe)3 (Z = OMe, methoxo)", "note": "In enthalpy the saddle lies below the separate products, so parting those takes more than this barrier.", "ωB97M-V": 196.0, "PBE0-D3(BJ)": 195.7, "r²SCAN-D4": 188.3, "ωB97M(2)": 197.6, "CCSD(T)": 200.9}], "agreement": {"margin": 4.0, "all methods": {"on_each_member's_sign": {"agree": 4, "disagree": 0}, "on_each_pair's_order": {"agree": 5, "disagree": 0, "too_close_to_tell": 1}}, "PBE0-D3(BJ) against ωB97M-V": {"on_each_member's_sign": {"agree": 4, "disagree": 0}, "on_each_pair's_order": {"agree": 5, "disagree": 0, "too_close_to_tell": 1}, "mean_difference": -0.15, "mean_absolute_difference_as_percent_of_the_mean_size": 0.3, "mean_absolute_difference_in_changes_between_members_as_percent_of_their_mean_size": 9.6}, "r²SCAN-D4 against ωB97M-V": {"on_each_member's_sign": {"agree": 4, "disagree": 0}, "on_each_pair's_order": {"agree": 5, "disagree": 0, "too_close_to_tell": 1}, "mean_difference": -6.72, "mean_absolute_difference_as_percent_of_the_mean_size": 3.6, "mean_absolute_difference_in_changes_between_members_as_percent_of_their_mean_size": 10.9}, "ωB97M(2) against ωB97M-V": {"on_each_member's_sign": {"agree": 4, "disagree": 0}, "on_each_pair's_order": {"agree": 5, "disagree": 0, "too_close_to_tell": 1}, "mean_difference": 1.2, "mean_absolute_difference_as_percent_of_the_mean_size": 0.6, "mean_absolute_difference_in_changes_between_members_as_percent_of_their_mean_size": 8.8}, "CCSD(T) against ωB97M-V": {"on_each_member's_sign": {"agree": 4, "disagree": 0}, "on_each_pair's_order": {"agree": 5, "disagree": 0, "too_close_to_tell": 1}, "mean_difference": 3.65, "mean_absolute_difference_as_percent_of_the_mean_size": 1.9, "mean_absolute_difference_in_changes_between_members_as_percent_of_their_mean_size": 18.8}}}]}